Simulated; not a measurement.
{"formula": "PbCrO4", "space_group": "P2_1/c", "property": "relaxed structure and ground state", "method": {"name": "LDA", "program": "dft", "in_general": "The crystal is relaxed with density functional theory in a plane-wave PAW code, using LDA, the local density approximation, with spin. DFT starts from a learned potential's guess (PET-MAD or PET-OMat) where that lies near the starting structure, and from the starting structure too where the guess goes far. A few collinear magnetic orders are tried wherever a moment survives, and the relaxation keeps the starting symmetry unless such an order lowers it. All this is at 0 K, for perfectly ordered crystals, without zero-point energy, spin–orbit coupling, a Hubbard U or long-range dispersion forces.", "caveats": ["Spin–orbit coupling, which is left out, may narrow this gap. In our tests on 186 insulators with lead, pooled over methods from PBE and r²SCAN to hybrids and G₀W₀, it took 0.3 eV off the gap in the median, and up to 1.4.", "Its PAW files were made for PBE, and in tests two programs' LDA formation energies typically differed by 0.01 eV per atom, and by 0.02 in oxides."]}, "structure": {"cell": {"a": 6.659, "b": 7.284, "c": 8.539, "beta": 127.24}, "sites": [["Pb", "4e", 0.1734, 0.1462, 0.2763], ["Cr", "4e", 0.322, 0.6656, 0.2019], ["O", "4e", 0.1382, 0.6536, 0.6241], ["O", "4e", 0.1965, 0.5072, 0.2543], ["O", "4e", 0.3453, 0.5993, 0.0296], ["O", "4e", 0.3904, 0.2159, 0.1111]], "relaxed_in": "LDA", "starting_structure": "a measured one from the Crystallography Open Database", "before_relaxation": {"space_group": "P2_1/c", "cell": {"a": 6.799, "b": 7.438, "c": 8.727, "beta": 127.11}, "sites": [["Pb", "4e", 0.1756, 0.1455, 0.2787], ["Cr", "4e", 0.3192, 0.6636, 0.2011], ["O", "4e", 0.1355, 0.6575, 0.6245], ["O", "4e", 0.1964, 0.5042, 0.2538], ["O", "4e", 0.3437, 0.5999, 0.0295], ["O", "4e", 0.396, 0.2141, 0.1141]]}}, "values": {"volume_Å3_per_atom": 13.74, "density_g_per_cm3": 6.51, "formation_energy_eV_per_atom": -1.898, "band_gap_eV": 1.56, "least_direct_gap_eV": 1.63, "magnetic_order": "none"}, "measured": ["Measured at an unlisted temperature: a = 6.799 Å, b = 7.438 Å, c = 8.727 Å and β = 127.11° (Effenberger and Pertlik, Zeitschrift für Kristallographie, 1986; COD 9015975). The relaxed volume is 6.3% smaller. In the measured cell, the relaxed fractional coordinates put every atom within 0.04 Å of its measured place."], "notes_on_the_results": {"notes": ["Relaxed PbCrO₄: space group P2_1/c, 24 atoms in the primitive cell, 13.74 Å³ per atom, 6.51 g/cm³", "Neighbours: Pb has 8 O at 2.48 to 2.72 Å [1 more O at 3.05 Å]. Cr has 4 O (1 at 1.63 and 3 at 1.64 Å) [CrO₄ tetrahedron, angles 105 to 112°]. O1 has 1 Cr at 1.64 Å and 2 Pb at 2.48 and 2.72 Å. O2 has 1 Cr at 1.64 Å and 2 Pb at 2.53 and 2.65 Å. O3 has 1 Cr at 1.64 Å and 2 Pb at 2.49 and 2.59 Å. O4 has 1 Cr at 1.63 Å and 2 Pb at 2.50 and 2.61 Å. The shortest Pb–Cr distance is 3.25 Å.", "Formation energy: −1.898 eV per atom, from fcc Pb (space group Fm-3m), bcc Cr (space group Im-3m) and O₂ molecules.", "Magnetism: no moments survive from a start with parallel spins.", "Band gap (LDA): 1.56 eV, indirect, from a point near k = (0.46, 0, −0.25) to the zone-boundary point k = (0.5, 0, 0). At their nearest, the two edges' k-points lie 0.26 Å⁻¹ apart. The least direct gap is 1.63 eV, at a point near k = (0.49, 0, −0.15). Spin–orbit coupling, which is left out, may narrow this gap. In our tests on 186 insulators with lead, pooled over methods from PBE and r²SCAN to hybrids and G₀W₀, it took 0.3 eV off the gap in the median, and up to 1.4. Here k is in the reciprocal axes of the conventional cell."]}, "run_times": {"this_calculation": ["The learned potential PET-OMat, first guess at the structure, which DFT may not use (24 atoms): 9 s on 4 vCPUs (AMD EPYC).", "LDA single point (24 atoms, 36 k-points, spin-polarised): 71 s on 4 vCPUs (Intel Xeon).", "LDA single point (24 atoms, 126 k-points): 4 s on 16 vCPUs (AMD EPYC).", "LDA relaxation (24 atoms, 36 k-points, 9 steps): 65 s on 16 vCPUs (Intel Xeon).", "LDA single point with band energies (24 atoms, 36 k-points, bands at 77 k-points): 7 s on 16 vCPUs (AMD EPYC).", "LDA single point with band energies, 3 runs (24 atoms, 36 k-points): from 10 s to 12 s (both of those: bands at 10 k-points) on 4 vCPUs (AMD EPYC), summing to 33 s.", "Together these used 28 vCPU-minutes."]}}